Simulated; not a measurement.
{"title": "Electromigration barriers: the Ca vacancy on Al2Ca(311)", "crystal": {"formula": "Al2Ca", "structure": "C15", "space group": "Fd-3m (227)", "r²SCAN conventional cell's edges in Å, and its angles": [7.983, 7.983, 7.983, 90.0, 90.0, 90.0]}, "face": "An ideal cut, bare and relaxed, with no search for a reconstruction or segregation. It has Ca outermost. Of this plane's 4 ideal cuts it's the lowest in r²SCAN, at the exact composition. Of the 5 densest lattice planes that were compared, this has the lowest r²SCAN surface energy, as the mean of a cut's two sides. Those cuts are all between whole layers. A face with only part of its top layer wasn't among them, and can be lower.", "method": "Plane-wave PAW DFT, in a periodic slab of 87 atoms, 10.3 Å thick, with its lowest layers held, about 15 Å of vacuum and a dipole correction, at the perfect crystal's lattice at 0 K, with no spin–orbit coupling or zero-point energy. The learned potential PET-MAD proposed the starting structures, and gives none of the values. Structures and vibrations are r²SCAN's, without spin, with 0.25 eV of Gaussian smearing and k-points about 0.25 Å⁻¹ apart. Energies are single points on an interpolated mesh that is twice as fine, extrapolated from 0.15 eV of smearing to none, each with a search for lower electronic and magnetic states at 0.37 Å⁻¹. PBEsol and RPBE take those structures, scaled to their own volumes of the crystal. The smooth cutoff's middle is 360 eV in r²SCAN and 360 eV in the others. The vibrations of form 3, form 2, form 5 and form 4 were run separately, in 11 minutes on an H100, and aren't among its listed runs.", "lab_check": "This method missed its lab check. The main method differed from 11 measured barriers of a metal's own adatom, on faces of Al, Cu, Ir, Rh and W, by 22% on average (9 too high), and gave no value for 1 more. Our limit for passing is 20%. Vacancies, formation energies and compounds' faces are unchecked.", "our_tests": "In r²SCAN, on pure metals, larger slabs moved 47 defects' easiest barriers on average by 5% of their mean size (0.29 eV at most, and 8 by over 10%), their formation energies by 10% (0.22 eV, and 22), and 39 activation energies by 4% (0.28 eV, and 7). Denser k-points moved barriers and activation energies by under 1% on average, and δD's prefactor by up to twofold. Compounds' faces weren't tested so. A search can miss a lower form or route. ", "about": "As this defect travels it carries 1 Ca atom the other way. A migration barrier is the highest saddle of the lowest route found on which the defect advances without end, over the lowest form that has the same atoms, which needn't lie on that route. How much it carries depends on its number too, so the activation energy adds its formation energy, with atoms taken from or given to the bulk. That is an effective energy at 300 °C, with the chemical potentials that the bulk's single defects set at the exact composition. δD is its number per area in equilibrium, with its vibrations' entropy, times its diffusion coefficient and an atom's volume, on a terrace with no steps or thermal expansion. Neither δD nor the activation energy is given where it forms for under 0.15 eV in this slab, since a face with so cheap a defect wouldn't stay as it was cut. Rates are from classical harmonic transition-state theory, with the forms in equilibrium with each other, and are poor for barriers under about 0.15 eV. All methods use r²SCAN's vibrations of all the free atoms, in which any mode under 0.8 THz counts as that, but for a saddle's unstable one. Diffusion is that of a walk on the listed hops. A hop with no prefactor of its own takes that of r²SCAN's limiting one, and a form with no vibrations of its own takes the entropy of r²SCAN's lowest. The walk's count of parallel paths can be threefold off. The temperatures stand for a working chip, an accelerated test and the hottest step in making its wiring, at zero pressure. The current's force isn't calculated here. Lengths are in Å, volumes in Å³, charges in e and moments in μB. Bader charges are rough, and are left out where the program found their basins unstable. In r²SCAN the Ca vacancy on (311) rests at 0 K as Al vacancy and Al on Ca's site, which is 0.06 eV lower, and its barrier counts from there.", "search": {"about": "The potential tried hops of near atoms of either element into an empty site, and of two in a chain where one alone fell back. The defect had to stay within about 5 Å across, with at most three further misplaced atoms or empty sites, and no deeper than 1.6 Å. That width left out its displaced neighbours. It sought no saddle over 7 eV. r²SCAN screened the likely hops by single points, and refined the lowest routes by climbing-image elastic bands.", "on the potential": {"forms": 13, "elastic bands": 43}, "in r²SCAN": {"single points": 12, "relaxations": 6, "elastic bands": 2}}, "supercell": [[8.4672, -9.3608, 0.0], [8.4672, 9.3608, 0.0], [0.0, 0.0, 25.0]], "top layers of the clean face, in r²SCAN": {"Al": {"mean Bader charge": -0.76}, "Ca": {"mean Bader charge": 1.32}}, "forms, with energies over each method's lowest": [{"form": 1, "energy, eV": {"r²SCAN": 0.0, "PBEsol": 0.0, "RPBE": 0.0}, "in r²SCAN": {"parts": [{"part": "Al vacancy", "site's depth under the top": 0.5, "neighbours": {"Al": "1 at 2.70, 1 at 2.75, 1 at 3.03, 1 at 3.05, 1 at 3.73", "Ca": "1 at 3.15, 1 at 3.19, 1 at 3.28"}, "neighbours in the perfect cell": {"Al": "1 at 2.74, 1 at 2.75, 2 at 2.82", "Ca": "1 at 3.21, 1 at 3.25, 1 at 3.27, 1 at 3.29"}, "neighbours' mean Bader charges": {"Al": -0.54, "Ca": 1.29}}, {"part": "Al on Ca's site", "site's depth under the top": 0.6, "neighbours": {"Al": "2 at 2.78, 1 at 2.80, 1 at 3.10, 1 at 3.17, 1 at 3.19", "Ca": "1 at 3.21, 1 at 3.23, 1 at 3.26"}, "Bader charge": -0.33}], "the parts' distances from each other, from an antisite's lattice site": [3.25], "other atoms far off any site, with that distance": [["Al", 0.84]], "structure": {"elements, in order": "Al24Ca12Al33Ca17", "positions": [[4.2336, 1.2765, 6.8009], [1.4112, 1.2765, 6.8009], [5.6448, 5.9569, 6.8009], [5.6448, 3.4039, 8.0043], [7.056, 5.5314, 9.2078], [12.7008, -3.8294, 9.2078], [5.6448, 0.851, 9.2078], [11.2896, -1.7019, 10.4113], [9.8784, 1.2765, 6.8009], [7.056, 1.2765, 6.8009], [11.2896, 5.9569, 6.8009], [11.2896, 3.4039, 8.0043], [4.2336, -3.8294, 9.2078], [9.8784, 5.5314, 9.2078], [11.2896, 0.851, 9.2078], [8.4672, 7.6589, 10.4113], [15.5232, 1.2765, 6.8009], [12.7008, 1.2765, 6.8009], [8.4672, -3.4039, 6.8009], [8.4672, -5.9569, 8.0043], [9.8784, -3.8294, 9.2078], [7.056, -3.8294, 9.2078], [8.4672, -8.5098, 9.2078], [5.6448, -1.7019, 10.4113], [11.2896, -5.1059, 6.5], [11.2896, -1.7019, 7.1017], [14.112, -0.851, 8.9069], [2.8224, 2.553, 9.5087], [8.4672, 4.2549, 6.5], [8.4672, 7.6589, 7.1017], [2.8224, -0.851, 8.9069], [8.4672, 2.553, 9.5087], [5.6448, -5.1059, 6.5], [5.6448, -1.7019, 7.1017], [8.4672, -0.851, 8.9069], [14.112, 2.553, 9.5087], [1.413, 0.4294, 11.634], [4.2404, 0.4398, 11.6673], [11.2929, -4.2516, 11.5885], [2.8333, 2.579, 12.7648], [12.7144, -4.6564, 13.9767], [9.8732, -4.624, 13.9702], [2.7404, 0.0618, 14.1204], [14.0762, -2.6357, 15.2964], [15.4536, -0.5031, 16.2948], [12.6755, -0.4951, 16.2742], [5.5803, 4.1811, 16.3597], [7.0464, 0.4301, 11.6271], [9.8719, 0.43, 11.6124], [8.4617, 5.0934, 11.6325], [8.465, 2.5646, 12.8371], [9.8708, 4.7076, 14.0941], [7.0377, 4.6419, 14.0698], [8.5205, 0.0262, 13.9972], [2.7528, -2.5371, 15.2898], [2.7826, 2.8953, 15.5315], [1.2106, -0.5377, 16.2257], [11.32, 4.321, 16.4287], [12.6948, 0.4461, 11.5965], [15.5127, 0.4409, 11.6008], [5.6461, -4.2376, 11.6482], [14.1089, 2.5855, 12.8264], [7.0673, -4.6821, 14.0766], [4.2518, -4.6397, 14.1103], [14.0875, 0.0543, 13.9841], [8.5518, -2.6328, 15.272], [9.9789, -0.5037, 16.2605], [7.2867, -0.5307, 16.3695], [8.558, -5.1698, 16.3548], [5.6517, 3.3848, 11.3615], [14.1046, -2.5464, 11.8653], [11.33, -1.7165, 13.6646], [5.5901, 1.6718, 14.4283], [11.3039, -3.5156, 16.7966], [11.2898, 3.422, 11.3575], [2.8271, -2.5336, 11.9419], [8.3713, 7.6122, 13.6665], [11.309, 1.7425, 14.2897], [8.5016, 2.435, 16.2454], [8.4345, 5.9675, 16.8161], [8.4585, -5.9538, 11.343], [8.4662, -2.5361, 11.88], [5.6812, -1.7044, 13.7545], [8.4838, -7.6347, 14.3307], [14.1023, 2.4595, 16.2521], [5.7086, -3.3421, 16.8103]]}}}, {"form": 2, "energy, eV": {"r²SCAN": 0.06, "PBEsol": 0.11, "RPBE": 0.06}, "in r²SCAN": {"parts": [{"part": "Ca vacancy", "site's depth under the top": 0.0}], "its vibrations' entropy over form 1's, in k": -0.3, "its share of these defects at 300 °C": 0.08}}, {"form": 3, "energy, eV": {"r²SCAN": 0.06, "PBEsol": 0.16, "RPBE": 0.06}, "in r²SCAN": {"parts": [{"part": "Ca vacancy", "site's depth under the top": 0.6}], "its vibrations' entropy over form 1's, in k": -0.3, "its share of these defects at 300 °C": 0.07}}, {"form": 4, "energy, eV": {"r²SCAN": 0.11, "PBEsol": 0.14, "RPBE": 0.07}, "in r²SCAN": {"parts": [{"part": "Al vacancy", "site's depth under the top": 0.5}, {"part": "Al on Ca's site", "site's depth under the top": 0.0}], "the parts' distances from each other, from an antisite's lattice site": [3.27], "other atoms far off any site, with that distance": [["Al", 0.88]], "its vibrations' entropy over form 1's, in k": -0.4, "its share of these defects at 300 °C": 0.05}}, {"form": 5, "energy, eV": {"r²SCAN": 0.15, "PBEsol": 0.03, "RPBE": 0.12}, "in r²SCAN": {"parts": [{"part": "Al vacancy", "site's depth under the top": 0.4}, {"part": "Al on Ca's site", "site's depth under the top": 0.6}], "the parts' distances from each other, from an antisite's lattice site": [3.35], "other atoms far off any site, with that distance": [["Al"]], "its vibrations' entropy over form 1's, in k": 1.0, "its share of these defects at 300 °C": 0.09}}, {"form": 6, "energy, eV": {"r²SCAN": 1.13, "PBEsol": 1.2, "RPBE": 1.0}, "in r²SCAN": {"parts": [{"part": "Ca vacancy", "site's depth under the top": 0.0}, {"part": "Ca vacancy", "site's depth under the top": 0.0}, {"part": "Ca adatom", "height over the top": 1.31, "straight beneath": "Al, 3.0 down", "neighbours": {"Al": "1 at 3.00, 1 at 3.08, 2 at 3.11"}}], "the parts' distances from each other": [5.64, 3.21, 3.2]}}], "hops, with energies likewise": [{"hop": 1, "from form": 2, "to form": 6, "moves": ["Ca goes 3.23 Å, from Ca's site to off the sites"], "saddle, eV": {"r²SCAN": 1.15, "PBEsol": 1.21, "RPBE": 1.04}, "r²SCAN Vineyard prefactor from form 1, THz": 5.2}], "directions": {"along [0-11]": {"the hops in one period of r²SCAN's route, each in some orientation and sense": [1, 1], "limiting hop": {"r²SCAN": 1, "PBEsol": 1, "RPBE": 1}, "migration barrier, eV": {"r²SCAN": 1.15, "PBEsol": 1.21, "RPBE": 1.04, "spread": "0.18 eV, or 16% of their mean size"}, "form 1 isn't on this route, whose barrier from its own lowest form is, in eV": {"r²SCAN": 1.09, "PBEsol": 1.1, "RPBE": 0.98}, "activation energy, with its formation, eV": {"r²SCAN": 2.01, "PBEsol": 2.18, "RPBE": 1.84, "spread": "0.34 eV, or 17% of their mean size"}, "rates": {"r²SCAN unstable mode, i THz": 1.3, "r²SCAN Vineyard prefactor from form 1, in the fixed cell, THz": 5.2, "log10 of the passages over one such saddle each way, per second, over the number of defects in the lowest form": {"100 °C": {"r²SCAN": -2.8, "PBEsol": -3.6, "RPBE": -1.3, "spread": 2.3}, "300 °C": {"r²SCAN": 2.6, "PBEsol": 2.1, "RPBE": 3.6, "spread": 1.5}, "400 °C": {"r²SCAN": 4.1, "PBEsol": 3.6, "RPBE": 5.0, "spread": 1.4}}}, "log10 of the defect's own diffusion coefficient at 300 °C, in cm²/s": {"r²SCAN": -12.6, "PBEsol": -13.4, "RPBE": -11.7}, "log10 of δD, in cm³/s": {"100 °C": {"r²SCAN": -38.0, "PBEsol": -40.2, "RPBE": -35.8, "spread": 4.4}, "300 °C": {"r²SCAN": -28.5, "PBEsol": -29.9, "RPBE": -27.1, "spread": 2.8}, "400 °C": {"r²SCAN": -25.9, "PBEsol": -27.1, "RPBE": -24.7, "spread": 2.4}}, "limiting saddle, in r²SCAN": {"moving atoms": [{"element": "Ca", "off the straight line": 0.25, "neighbours": {"Al": "1 at 2.97, 1 at 3.01, 1 at 3.04, 1 at 3.46"}, "Bader charge": 1.27}], "structure": {"elements, in order": "Al24Ca12Al33Ca17", "positions": [[4.2336, 1.2765, 6.8009], [1.4112, 1.2765, 6.8009], [5.6448, 5.9569, 6.8009], [5.6448, 3.4039, 8.0043], [7.056, 5.5314, 9.2078], [12.7008, -3.8294, 9.2078], [5.6448, 0.851, 9.2078], [11.2896, -1.7019, 10.4113], [9.8784, 1.2765, 6.8009], [7.056, 1.2765, 6.8009], [11.2896, 5.9569, 6.8009], [11.2896, 3.4039, 8.0043], [4.2336, -3.8294, 9.2078], [9.8784, 5.5314, 9.2078], [11.2896, 0.851, 9.2078], [8.4672, 7.6589, 10.4113], [15.5232, 1.2765, 6.8009], [12.7008, 1.2765, 6.8009], [8.4672, -3.4039, 6.8009], [8.4672, -5.9569, 8.0043], [9.8784, -3.8294, 9.2078], [7.056, -3.8294, 9.2078], [8.4672, -8.5098, 9.2078], [5.6448, -1.7019, 10.4113], [11.2896, -5.1059, 6.5], [11.2896, -1.7019, 7.1017], [14.112, -0.851, 8.9069], [2.8224, 2.553, 9.5087], [8.4672, 4.2549, 6.5], [8.4672, 7.6589, 7.1017], [2.8224, -0.851, 8.9069], [8.4672, 2.553, 9.5087], [5.6448, -5.1059, 6.5], [5.6448, -1.7019, 7.1017], [8.4672, -0.851, 8.9069], [14.112, 2.553, 9.5087], [1.4037, 0.4294, 11.6261], [4.2273, 0.4415, 11.6142], [11.2679, -4.2419, 11.6359], [2.8104, 2.5879, 12.818], [12.6813, -4.6854, 14.0263], [9.8451, -4.6552, 14.0675], [2.8224, 0.0607, 14.0173], [14.1019, -2.5671, 15.128], [15.5828, -0.3661, 16.2981], [12.7669, -0.5496, 16.3991], [5.6538, 4.299, 16.2782], [7.0663, 0.4399, 11.6156], [9.886, 0.4316, 11.6292], [8.4795, 5.1159, 11.6439], [8.4909, 2.5855, 12.8154], [9.9154, 4.6946, 14.0628], [7.0758, 4.6865, 14.0241], [8.4706, 0.0677, 14.0206], [2.842, -2.5515, 15.3118], [4.2205, -0.4121, 16.3358], [1.4435, -0.4088, 16.36], [11.3678, 4.2803, 16.3261], [12.6906, 0.4312, 11.6196], [15.527, 0.4269, 11.6248], [5.645, -4.2471, 11.6392], [14.1077, 2.5578, 12.8096], [7.022, -4.6396, 14.0207], [4.2587, -4.6468, 14.0261], [14.1049, 0.028, 14.0298], [8.4462, -2.5466, 15.3147], [9.8419, -0.4012, 16.3561], [7.0648, -0.4108, 16.3373], [8.3705, -5.082, 16.3118], [5.644, 3.4001, 11.3282], [14.1084, -2.5421, 11.8956], [11.265, -1.7417, 13.8237], [5.6424, 1.7639, 14.3081], [2.7946, 2.671, 16.2747], [11.2972, 3.4019, 11.3402], [2.822, -2.5329, 11.8976], [8.4925, 7.6126, 13.8164], [11.2933, 1.7184, 14.3315], [8.4776, 2.6675, 16.271], [6.4764, 6.6564, 18.0184], [8.4582, -5.9554, 11.3354], [8.466, -2.5297, 11.8994], [5.644, -1.6626, 13.7083], [8.476, -7.6116, 14.2933], [14.105, 2.5007, 16.2224], [5.642, -3.3419, 16.7991]]}}}, "across [0-11]": "The search found no route that advances without end."}, "for reference, copper's vacancy on (111), calculated alike": {"migration barrier, eV": {"r²SCAN": 0.74, "PBEsol": 0.75, "RPBE": 0.63}, "activation energy, with its formation, eV": {"r²SCAN": 1.61, "PBEsol": 1.68, "RPBE": 1.35}}, "doubts": ["Some of these results are doubtful; see the notes after them."], "notes_on_the_results": {"doubts": ["In r²SCAN the Al adatom on (311) forms for under 0.15 eV, so in equilibrium this face wouldn't stay as it was cut."]}, "run_times": ["r²SCAN relaxation of the crystal, and its stresses in each functional, in the DFT code (6 atoms): 47 s on 16 vCPUs (AMD EPYC).", "r²SCAN relaxation of the clean face in the DFT code (29 atoms): 19 s on 16 vCPUs (Intel Xeon).", "r²SCAN relaxation, 7 runs (86 to 87 atoms): 25 to 85 s each on 16 vCPUs (AMD EPYC, Intel Xeon).", "r²SCAN single point, with a search for lower electronic states, in the DFT code, 8 runs (86 to 87 atoms): 143 to 547 s each on 16 vCPUs (AMD EPYC, Intel Xeon).", "PBEsol single point, with a search for lower electronic states, in the DFT code, 8 runs (86 to 87 atoms): 60 to 131 s each on 16 vCPUs (AMD EPYC, Intel Xeon).", "RPBE single point, with a search for lower electronic states, in the DFT code, 8 runs (86 to 87 atoms): 74 to 166 s each on 16 vCPUs (AMD EPYC, Intel Xeon).", "r²SCAN vibrations in the DFT code (87 atoms): 1,755 s on 16 vCPUs (Intel Xeon).", "search for forms and paths on a learned potential (86 atoms): 438 s on 16 vCPUs (Intel Xeon).", "r²SCAN single points on proposed structures in the DFT code, 2 runs (86 atoms): 102 to 113 s each on 16 vCPUs (Intel Xeon).", "r²SCAN climbing-image elastic band in the DFT code, 2 runs (86 atoms): 204 to 238 s each on 16 vCPUs (AMD EPYC).", "r²SCAN vibrations, for some of the atoms, in the DFT code, 8 runs (86 atoms): 968 to 4,994 s each on 16 vCPUs (AMD EPYC, Intel Xeon)."]}